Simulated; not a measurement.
{"formula": "SrZr(PO4)2", "space_group": "P-1", "property": "lattice thermal conductivity", "of": {"temperature_K": 300}, "method": {"name": "the phonons' Boltzmann equation with three-phonon, four-phonon and isotope scattering, and wave-like tunnelling between branches, on forces from r²SCAN", "program": "The DFT code, phono3py 4.13 and FourPhonon 1.3, with our own scripts for the force constants", "known_error": "In our test of r²SCAN near 300 K on 44 crystals that are bonded in three dimensions, it lay typically 13% above single crystals' measured values and 50% above polycrystals', and one in ten was off by a factor of 2."}, "notes": ["The crystal is taken as perfectly ordered, and any mixing of its elements on one kind of site, as in a solid solution, would usually lower the conductivity, and greatly if their masses differ widely.", "The conductivity is a mean over directions, for the perfect lattice as it is at 0 K, whether or not that survives to this temperature.", "The force constants were fitted to the forces in 142 randomly displaced supercells, with Born charges found by perturbation theory with r²SCAN.", "The strongest bonds set the cubic forces' share, which says little of a loosely held atom.", "The carriers' medians are weighted by the heat that each mode carries, and that of the free path needn't be the product of the other two. These medians follow whichever modes still carry the heat, so more scattering can raise them.", "Branches are counted from the lowest at each wavevector.", "The phonons' mesh has 225 wavevectors, and a listed mode's share of the heat is that of all its equivalent wavevectors together. The modes nearest Γ also stand for the longer waves that the mesh misses, so their shares, and those of the lowest frequencies, depend on the mesh.", "Tunnelling between branches is in the conductivity, and is left out of the shares of the heat and of the medians.", "The grains' walls are taken to scatter every phonon. The values by axis within one grain have the bulk crystal's tunnelling.", "An element's sites are numbered in the order in which the structure lists them.", "Wavevectors q are in the reciprocal axes of the conventional cell.", "The remaining notes are on the crystal's structure and ground state.", "The gap in r²SCAN is typically 20 to 30% too narrow, by our tests."], "values": {"conductivity_W_per_m_K": 1.8, "conductivity_by_axis_W_per_m_K": {"a": 2.2, "b": 1.7, "c": 1.6}, "principal_conductivities_W_per_m_K": [1.4, 1.8, 2.3], "isotopically_pure_conductivity_W_per_m_K": 1.8, "conductivity_in_100_nm_grains_W_per_m_K": 1.6, "conductivity_by_axis_within_one_100_nm_grain_W_per_m_K": {"a": 1.9, "b": 1.4, "c": 1.4}, "frequency_below_which_heat_is_carried_in_100_nm_grains_cm-1": {"50%": 64, "90%": 314}, "percent_of_heat_by_the_lowest_three_branches_in_100_nm_grains": 58, "lattice_thermal_diffusivity_mm2_per_s": 0.86, "isochoric_heat_capacity_MJ_per_m3_K": 2.12, "heat_carriers": {"median_free_path_nm": 12, "median_speed_km_per_s": 3.0, "median_lifetime_ps": 4.1, "percent_of_heat_capacity_that_carries_half_the_heat": 0.68}, "frequency_below_which_heat_is_carried_cm-1": {"50%": 54, "90%": 282}, "percent_of_heat_by_frequency_cm-1": {"0 to 50": 48, "50 to 100": 25, "100 to 150": 9, "150 to 200": 4, "200 to 250": 3, "250 to 300": 3, "300 to 350": 2, "350 to 400": 2, "400 to 450": 1, "over 450": 4}, "percent_of_heat_by_branch": {"1": 25, "2": 25, "3": 15, "4": 3, "5": 3, "6": 2, "7 to 72": 27}, "modes_that_carry_the_most_heat": [{"branch": 2, "at": "q = (0, 0, 1/5)", "equivalent_wavevectors": 2, "frequency_cm-1": 27, "speed_km_per_s": 3.8, "lifetime_ps": 18, "percent_of_heat": 3.9}, {"branch": 2, "at": "q = (1/9, 0, 0)", "equivalent_wavevectors": 2, "frequency_cm-1": 31, "speed_km_per_s": 4.2, "lifetime_ps": 17, "percent_of_heat": 3.8}, {"branch": 3, "at": "q = (0, 1/5, 0)", "equivalent_wavevectors": 2, "frequency_cm-1": 48, "speed_km_per_s": 5.4, "lifetime_ps": 7.3, "percent_of_heat": 3.4}, {"branch": 3, "at": "q = (0, 0, 1/5)", "equivalent_wavevectors": 2, "frequency_cm-1": 45, "speed_km_per_s": 5.2, "lifetime_ps": 6.8, "percent_of_heat": 2.9}, {"branch": 3, "at": "q = (1/9, 0, 0)", "equivalent_wavevectors": 2, "frequency_cm-1": 47, "speed_km_per_s": 6.0, "lifetime_ps": 6.2, "percent_of_heat": 2.8}, {"branch": 1, "at": "q = (1/9, 0, −1/5)", "equivalent_wavevectors": 2, "frequency_cm-1": 33, "speed_km_per_s": 3.3, "lifetime_ps": 17, "percent_of_heat": 2.6}, {"branch": 1, "at": "q = (1/9, 0, 0)", "equivalent_wavevectors": 2, "frequency_cm-1": 24, "speed_km_per_s": 3.4, "lifetime_ps": 17, "percent_of_heat": 2.6}, {"branch": 2, "at": "q = (0, 1/5, 0)", "equivalent_wavevectors": 2, "frequency_cm-1": 36, "speed_km_per_s": 3.9, "lifetime_ps": 9.8, "percent_of_heat": 2.5}], "heat_capacity_weighted_anharmonic_linewidth_percent_of_frequency": 3.0, "cubic_forces_at_classical_thermal_displacements_percent_of_harmonic": 13, "four_phonon_percent_of_heat_carrying_phonons_scattering": 13, "tunnelling_percent_of_conductivity": 21}, "structure": {"cell": {"a": 5.143, "b": 7.753, "c": 7.911, "alpha": 92.6, "beta": 95.97, "gamma": 90.35}, "sites": [["Sr", "2i", 0.1988, 0.0241, 0.2705], ["Zr", "2i", 0.1614, 0.5268, 0.2224], ["P", "2i", 0.2847, 0.2492, 0.872], ["P", "2i", 0.2995, 0.7098, 0.6251], ["O", "2i", 0.0617, 0.6858, 0.7281], ["O", "2i", 0.0878, 0.2574, 0.7091], ["O", "2i", 0.192, 0.4175, 0.9663], ["O", "2i", 0.2387, 0.0872, 0.961], ["O", "2i", 0.2697, 0.5803, 0.4732], ["O", "2i", 0.3105, 0.8971, 0.5778], ["O", "2i", 0.4301, 0.7266, 0.1679], ["O", "2i", 0.4518, 0.3335, 0.2594]], "relaxed_in": "r²SCAN", "starting_structure": "a calculated one from the Materials Project"}, "ground_state": {"method": "r²SCAN", "program": "dft", "energy_above_hull_meV_per_atom": 5, "magnetic_order": "none"}, "notes_on_the_results": {"notes": ["The direction of the lowest principal value lies 43° from the normal to a and b.", "The conductivity would be 14% higher without four-phonon scattering, and unchanged in the relaxation-time approximation.", "Our own correction for the longest sound waves, which phono3py's mesh samples poorly, gives 14% of the conductivity.", "Tunnelling isn't calculated again for the mean values without four-phonon scattering, with one isotope of each element and in grains, but is held at 0.38 W/(m K).", "By the fitted force constants, the lowest optical mode at Γ is 60 cm⁻¹, moving the atoms mostly along a, with 55% of its kinetic energy on Sr and 32% on O (12% on O8); and the lowest mode of the waves that double the cell, at q = (1/2, 0, 1/2), is 48 cm⁻¹, with 55% of its kinetic energy on Sr, 28% on O (11% on O6) and 15% on Zr.", "A separate calculation of its harmonic spectrum, by frozen waves, found no imaginary mode at its own wavevectors."]}, "run_times": {"this_property": ["Drawing of randomly displaced supercells: 4 s on 4 vCPUs (Intel Xeon).", "r²SCAN single point, 146 runs: from 7 s (72 atoms, 4 k-points) to 37 s (120 atoms, 4 k-points) on 16 vCPUs (AMD EPYC), summing to 39 min.", "r²SCAN DFPT permittivity and Born charges with their ground state (24 atoms, 36 k-points, further k-points of its own for the field's response): 16 s on 16 vCPUs (AMD EPYC).", "phono3py and FourPhonon, phonon Boltzmann transport with three-phonon scattering and randomly sampled four-phonon processes, after a fit of force constants to given forces (24 atoms, 225 three-phonon q-points): 27 min on 16 vCPUs (AMD EPYC).", "Together these used 18 vCPU-hours."]}}